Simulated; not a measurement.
{"fragment": "CHCCHC", "formula": "C4H2", "face": "RuAl(110)", "about": "Part of a network of reactions for the thermal atomic layer deposition of RuAl on itself. The slab was cut from the crystal at rev-vdW-DF2's lattice (a = 2.993 Å), and is 6.3 Å thick, with its lowest 50% of atoms held and Al and Ru outermost. In rev-vdW-DF2 its surface energy is 42% above that of the lowest face that was tried, (100), at chemical potentials midway between those of the film's equilibria with its two neighbouring solids. In rev-vdW-DF2's tests of this slab with Cl, CO and an adatom, a finer k-mesh than the energies' moved an energy of adsorption by up to 0.007 eV (0.4%), a wider cell (where the site was the same) by 0.01 eV (0.6%), and more held layers by 0.05 eV (2.7%), where the percentages are of those energies' mean size. The clean slab has no moment in rev-vdW-DF2, but r²SCAN+rVV10 has a magnetic state that is 1 meV an atom lower, which isn't used.", "method": "Plane-wave PAW DFT. rev-vdW-DF2 made the structures and vibrations, from starts that learned potentials proposed, and r²SCAN+rVV10, optB88-vdW and RPBE are single points on those structures. optB88-vdW is close kin to rev-vdW-DF2, so their agreement shows little, and RPBE has no dispersion, so it binds large fragments too weakly. A star marks what is adsorbed. Each fragment is alone in its cell on a clean face, where a film that grows is crowded and rough. Energies are electronic, with no zero-point energy unless they say so. The slab is Al32Ru32, with its lowest 32 atoms held, in a cell of 1.01 nm² by 22.5 Å, with a dipole correction. Its k-mesh is 2×2 shifted for structures and 3×3 for energies, which are extrapolated from a Gaussian smearing of 0.2 eV. Each energy had a search for lower electronic states. rev-vdW-DF2's also tested for a magnet, and the other methods have spin only where it found one. Free molecules and solids were relaxed in rev-vdW-DF2 too, in cells and meshes of their own, and each method has one cutoff for them and the slab. Atoms count as bonded within 1.22 times the sum of their covalent radii plus 0.1 Å, and hollows of different stacking aren't told apart. Wavenumbers are with the slab held still, so by the reduced mass the stretch of a bond to one of its atoms is too low, by up to about half where that atom is much the lighter.", "search": "The learned potential PET-MAD relaxed 112 starts, which were made by docking it at random sites. It then tried 64 changes to the lowest. Another learned potential relaxed 144 more starts. DFT relaxed 5 of the proposed structures.", "known_errors": ["Against 9 binding energies of H, O and small molecules on Ru, Rh and Ir, derived from measurements, the mean absolute error was 0.33 eV (29% of the mean size) in rev-vdW-DF2, 0.49 (43%) in r²SCAN+rVV10, 0.33 (29%) in optB88-vdW and 0.29 (25%) in RPBE. In rev-vdW-DF2, all of them were too strong. RPBE's error is mostly that of NH₃ and two alkanes, which it binds too weakly or not at all. In rev-vdW-DF2, 7 differences between them of over 0.2 eV (0.61 on average) were 25% off, and 100% had the right sign. So rev-vdW-DF2 missed our pass mark (0.2 eV and 25%, with differences under 50% off and 85% right in sign). Trends between faces are barely tested. No measured case had a halogen, a precursor or a large ligand, or was on Mo or a compound.", "A random 75 early fragments were searched again, about three times as hard and from another seed. In rev-vdW-DF2 that found a state over 0.1 eV lower (3% of a mean formation energy) in 6 of them, by at most 0.8 eV. The larger ones among them had had about 50 to 65 starts on PET-MAD, where later ones have 112."], "first_starts_that_became_something_else_on_PET-MAD": {"CCHCHC*": 1, "[CH]1[C]2[CH][C]12*": 1}, "formation_energy_eV": {"reaction": "4 CH4(g) → CHCCHC* + 7 H2(g)", "rev-vdW-DF2": 4.58, "r²SCAN+rVV10": 4.98, "optB88-vdW": 4.74, "RPBE": 5.88, "range": "1.30 eV, 26% of their mean size (0.40 eV without RPBE)", "signs": "agree"}, "in_rev-vdW-DF2": {"bonded": "C to 1 Al and 2 Ru; C to 1 Ru; C to 2 Al and 1 Ru (×2)", "bonds_to_the_slab_Å": {"C1–Ru(s)": [1.91, 2.08], "C1–Al(s)": [2.26], "C2–Ru(s)": [2.18], "C4–Ru(s)": [2.08], "C4–Al(s)": [2.25, 2.35], "C5–Ru(s)": [2.1], "C5–Al(s)": [2.23, 2.42]}, "own_bonds_Å": {"C1–C2": 1.43, "C2–H3": 1.09, "C2–C4": 1.43, "C4–C5": 1.38, "C5–H6": 1.1}, "bader_charge_e": -1.7, "bader_charges_e": {"C1": -0.71, "C2": -0.05, "H3": 0.07, "C4": -0.59, "C5": -0.5, "H6": 0.06}, "work_function_eV": {"clean": 4.91, "with_it": 4.57}, "d_band_centre_of_the_bonded_atoms_when_clean_eV": -0.83, "largest_move_of_a_slab_atom_Å": 0.11, "wavenumbers_cm-1": "193 221 274 328 381 434 494 532 558 789 796 913 1058 1135 1221 1466 2947 3057", "poses_and_their_eV_above_it_on_the_structures_mesh": [["C to 1 Al and 2 Ru; C to 1 Ru; C to 2 Al and 1 Ru (×2)", 0.0], ["C to 1 Al and 2 Ru (×2); C to 1 Ru; C to 2 Al and 1 Ru", 0.03], ["C to 1 Al and 2 Ru (×3); C to 1 Al", 0.04], ["C to 1 Al and 2 Ru; C to 1 Ru; C to 1 Al and 1 Ru (×2)", 0.37], ["C to 1 Al and 2 Ru (×2); C to 1 Ru; C to 1 Al and 1 Ru", 0.44]], "structure_Å": "C1 0.00 0.00 1.34; C2 0.14 1.17 2.15; H3 0.80 1.27 3.01; C4 -0.63 2.22 1.54; C5 -1.77 2.99 1.59; H6 -2.30 3.07 2.56; Al(s) 1.57 -0.97 0.04; Ru(s) -1.08 -0.94 0.07; Ru(s) 0.63 1.51 0.05; Al(s) -2.05 1.51 -0.05; Al(s) -0.20 3.98 0.04; Ru(s) -2.79 3.98 0.04"}, "run_times": ["a search for a fragment's poses with the learned potential PET-MAD (70 atoms): 381 s on 16 vCPUs (AMD EPYC).", "relaxations with a learned potential, and not DFT (70 atoms): 8 s on one shared H100.", "rev-vdW-DF2 relaxation of a slab, 6 runs (64 to 70 atoms): 22 to 170 s each on 16 vCPUs (AMD EPYC, Intel Xeon).", "rev-vdW-DF2 single point on a slab, with a search for lower electronic states, 4 runs (64 to 70 atoms): 40 to 566 s each on 16 vCPUs (AMD EPYC, Intel Xeon).", "r²SCAN+rVV10 single point on a slab, with a search for lower electronic states, 2 runs (64 to 70 atoms): 60 to 288 s each on 16 vCPUs (AMD EPYC, Intel Xeon).", "optB88-vdW single point on a slab, with a search for lower electronic states, 2 runs (64 to 70 atoms): 28 to 61 s each on 16 vCPUs (AMD EPYC, Intel Xeon).", "RPBE single point on a slab, with a search for lower electronic states, 2 runs (64 to 70 atoms): 22 to 37 s each on 16 vCPUs (AMD EPYC, Intel Xeon).", "rev-vdW-DF2 force constants of an adsorbate by finite differences in the DFT code (70 atoms): 935 s on 16 vCPUs (Intel Xeon)."]}